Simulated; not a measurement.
{"material": "amorphous HfO₂", "defect": "Eu in place of Hf", "method": "These results are calculated by density functional theory, in the hybrid HSE06 unless a key names another functional. The film is modelled by 6 periodic cells, with no surface, which were chosen from 12 for a low energy and a wide gap. First the learned potential PET-MAD-S 1.6 quenched them from the melt at about 70 K/ps, with springs to keep hot anions from pairing. r²SCAN then aged each by keeping whichever of over 100 local disturbances lowered it, and r²SCAN+rVV10 relaxed it to zero stress. Plain r²SCAN then relaxed its atoms once more. Each site is a random Hf atom of a cell. The film only relaxes about the defect, and isn't melted or annealed with it, so an impurity that was there during growth may be bonded otherwise. Our plane-wave PAW DFT code relaxed each charge at fixed volume and spin, first in r²SCAN (500 eV) from distorted starts and from the neighbouring charges' structures, and then in HSE06 (450 eV) from the best of those, at Γ. Spin–orbit coupling and zero-point motion are left out. Charged cells have Kumagai and Oba's correction, and vertical levels that of Gake et al., both in our own code, with the film's dielectric constants from perturbation theory in r²SCAN, at Γ in one to three of its cells.", "known_error": "In our tests, mostly on vacancies, H and main-group guests in oxides and nitrides, a site's thermodynamic level in HSE06 moved by 0.05 eV in VASP at the same structures (root mean square), by 0.2 in a cell four times as large, and by 0.2 with 60% more starts, which moved a mean of six sites by 0.1. Most hardly moved, and a few by 1 eV or more. Those starts moved HSE06's vertical levels by 0.4 eV, and formation energies in both HSE06 and r²SCAN by 0.2, apart from two sites in Si₃N₄. Where we compared them, HSE06's gaps of such cells lay from about 1.5 eV under measured ones (SiO₂ and AlN) to about 1 over (Nb₂O₅), so whether a level near an edge is in a real film's gap isn't settled.", "check_against_measurements": "In HSE06, eleven vertical levels in amorphous oxides were 0.9 eV from measured absorption, photoemission and detrapping energies (root mean square), which misses our bar of 0.6, though an absorption also has the attraction that these leave out. The error in a change was 1.2 eV, against 2.1 for predicting none. HSE06's thermodynamic levels in two silicate glasses failed against redox potentials in melts: under 80% of pairs were in order, and changes were worse than predicting none. A melt compensates each charge and these cells don't, and the errors follow the defect's charge, by about 1 eV for each unit.", "warnings": ["Where a relaxed state has an unpaired hole on the film's anions, its spin was only tried parallel to the 4f shell's."], "definitions": "A level is the Fermi level at which two relaxed charges are equal in energy, whatever barrier lies between them. A vertical level keeps the atoms of its first charge, and has no attraction between electron and hole. Each method's edges are its own highest filled and lowest empty levels of the same cell with nothing added. They can be tail states, and they and the film's own traps can lie on the miscoordinated atoms that a fast quench leaves. U is the level at which a charge gains an electron less that at which it loses one. It is given only at sites where every carrier is on or beside the defect, and the spin on the Eu changes in both steps with no bond between anions made or broken, so its mean needn't be the difference of the mean levels. A carrier counts as spread if under about half of it lies in a sphere of 15 atoms' volume. So small a cell can't hold a shallow, hydrogen-like state. A state with no unpaired electron is spin-restricted. Each method has its own state of each charge, which is the lowest that it found, except that one with a spread carrier has to be 0.7 eV lower to count, and one with a carrier trapped elsewhere 0.5 eV. Charges that weren't tried can be lower, as the film itself can trap further carriers. A bond is any contact within 0.45 Å of the covalent radii's sum that no third atom bridges at over 80°. Formation energies have the Fermi level at the method's own valence edge, and exchange atoms with distorted bcc Eu and hcp Hf. They leave out what the glass itself gained, where undoing the defect shows a gain. If the Eu held all the change, its formal valence would be the charge plus 4. An atom's spin or share is that in its Voronoi cell.", "charges_tried": ["0", "−1", "−2"], "site": "4 of 6", "place_angstrom": [1.5, 8.84, 3.81], "bonds_of_the_Hf_that_was_there_in_r2scan": "O at 1.99, O at 2.01, O at 2.02, O at 2.11, O at 2.12, O at 2.21 Å", "the_host_cells_atoms_by_number_of_bonds_in_r2scan": {"Hf": {"5": 1, "6": 12, "7": 23}, "O": {"2": 1, "3": 48, "4": 23}}, "structure_before_relaxing_made_from_the_r2scan_host": {"lattice_angstrom": [[10.731, 0.354, -0.204], [0.352, 11.184, -0.263], [-0.196, -0.263, 11.079]], "positions_angstrom": {"Hf1": [8.15, 4.39, 10.36], "Hf2": [6.52, 8.17, 0.96], "Hf3": [5.05, 9.75, 4.28], "Hf4": [5.68, 4.62, 1.51], "Hf5": [9.13, 2.59, 6.93], "Hf6": [9.93, 0.0, 9.22], "Hf7": [9.82, 0.9, 3.98], "Hf8": [9.76, 9.43, 1.29], "Hf9": [4.0, 7.22, 2.78], "Hf10": [4.37, 0.43, 7.4], "Hf11": [1.1, 4.89, 3.71], "Hf12": [6.21, 9.71, 9.57], "Hf13": [2.88, 9.16, 7.96], "Hf14": [6.88, 1.65, 9.15], "Hf15": [8.8, 4.62, 2.67], "Hf16": [0.75, 5.02, 8.54], "Hf17": [2.84, 2.95, 1.49], "Hf18": [4.22, 3.53, 9.6], "Hf19": [8.93, 1.56, 1.19], "Hf20": [5.09, 0.73, 1.25], "Hf21": [7.72, 10.66, 6.11], "Hf22": [0.79, 6.07, 0.69], "Hf23": [3.02, 6.62, 5.92], "Hf24": [3.48, 6.77, 10.52], "Hf25": [1.32, 0.41, 6.57], "Hf26": [8.81, 7.66, 9.38], "Hf27": [3.44, 3.35, 5.3], "Hf28": [8.58, 8.11, 4.08], "Hf29": [6.67, 1.88, 3.67], "Hf30": [6.2, 4.93, 4.94], "Hf31": [9.03, 5.56, 6.01], "Hf32": [1.25, 0.03, 1.23], "Hf33": [10.7, 8.42, 6.75], "Hf34": [1.67, 1.64, 9.66], "Hf35": [5.88, 6.75, 8.15], "O36": [5.63, 9.95, 0.49], "O37": [5.1, 6.67, 1.01], "O38": [7.47, 6.11, 9.5], "O39": [10.81, 1.42, 2.28], "O40": [2.19, 3.48, 8.79], "O41": [7.95, 0.95, 5.09], "O42": [9.07, 11.05, 2.36], "O43": [10.54, 1.93, 5.62], "O44": [8.76, 2.49, 3.21], "O45": [7.03, 6.04, 6.59], "O46": [2.13, 6.72, 3.82], "O47": [0.91, 9.97, 7.49], "O48": [4.83, 2.74, 2.04], "O49": [7.5, 5.55, 1.09], "O50": [7.88, 6.13, 4.14], "O51": [3.53, 10.28, 5.97], "O52": [2.49, 0.38, 8.3], "O53": [5.38, 7.78, 9.98], "O54": [5.5, 0.1, 5.78], "O55": [1.67, 4.58, 1.75], "O56": [1.22, 2.21, 0.44], "O57": [6.34, -0.13, 8.14], "O58": [2.55, 7.16, 1.2], "O59": [5.06, 2.26, 8.2], "O60": [8.18, 8.28, 2.1], "O61": [4.12, 7.58, 7.42], "O62": [6.98, 1.55, 1.65], "O63": [10.22, 4.3, 7.11], "O64": [2.44, 3.2, 3.6], "O65": [2.91, 1.73, 6.24], "O66": [9.73, 9.28, 8.5], "O67": [1.78, 5.71, 10.11], "O68": [10.23, 11.03, 0.0], "O69": [3.05, 0.75, 1.72], "O70": [9.72, 6.76, 7.74], "O71": [7.91, 3.78, 5.74], "O72": [10.1, 5.19, 10.02], "O73": [3.5, 1.85, 10.62], "O74": [8.49, 0.78, 7.7], "O75": [9.36, 9.54, 5.64], "O76": [4.84, 5.41, 3.28], "O77": [4.58, 10.01, 8.48], "O78": [1.73, 8.3, 5.84], "O79": [1.09, 10.66, 4.57], "O80": [3.34, 9.27, 3.18], "O81": [6.86, 3.97, 3.11], "O82": [3.91, 4.5, 0.41], "O83": [5.89, 0.49, 10.49], "O84": [5.64, 8.46, 2.71], "O85": [1.08, 9.51, 1.84], "O86": [5.39, 2.95, 4.89], "O87": [10.1, 4.61, 4.29], "O88": [6.19, 3.38, 10.49], "O89": [7.15, 8.39, 8.21], "O90": [10.33, 7.99, -0.09], "O91": [2.65, 8.36, 9.71], "O92": [4.42, 7.64, 4.81], "O93": [6.98, 9.12, 4.89], "O94": [10.78, 1.75, 8.21], "O95": [1.06, -0.29, 10.27], "O96": [4.49, 5.06, 6.08], "O97": [8.91, 12.51, 9.95], "O98": [8.02, 9.16, -0.31], "O99": [4.52, 5.47, 9.13], "O100": [-0.42, 8.39, 3.39], "O101": [1.52, 6.6, 7.56], "O102": [5.43, 0.21, 3.24], "O103": [2.0, 4.79, 5.6], "O104": [8.94, 3.34, 11.97], "O105": [10.29, 6.02, 2.15], "O106": [8.04, 3.32, 8.59], "O107": [10.03, 7.14, 5.25], "Eu108": [1.5, 8.84, 3.81]}}, "gap_in_hse06_ev": 5.55, "gap_in_r2scan_ev": 4.42, "levels": [{"charges": "0/−1", "above_valence_edge_in_hse06_ev": 1.04, "below_conduction_edge_in_hse06_ev": 4.51, "above_valence_edge_in_r2scan_ev": 0.36, "notes_on_hse06": ["Here the spin changes on the atoms beside the Eu, and hardly on the Eu itself."]}, {"charges": "−1/−2", "above_valence_edge_in_hse06_ev": 4.05, "below_conduction_edge_in_hse06_ev": 1.5, "above_valence_edge_in_r2scan_ev": 2.93}], "vertical_levels": [{"from_charge": "0", "to_charge": "−1", "above_valence_edge_in_hse06_ev": 3.03, "below_conduction_edge_in_hse06_ev": 2.52}, {"from_charge": "−1", "to_charge": "−2", "above_valence_edge_in_hse06_ev": 5.16, "below_conduction_edge_in_hse06_ev": 0.39}, {"from_charge": "−2", "to_charge": "−1", "above_valence_edge_in_hse06_ev": 2.88, "below_conduction_edge_in_hse06_ev": 2.67}], "states_in_hse06": [{"charge": "0", "unpaired_electrons": 7, "carriers": "on or beside the defect", "lowest_of_the_charges_tried_at_fermi_levels": "below 1.04 eV", "formation_energy_in_r2scan_ev": 4.6, "bonds_of_the_added_Eu": "O at 2.17, O at 2.24, O at 2.25, O at 2.31, O at 2.38, O at 2.44, O at 2.54 Å", "atoms_with_most_spin": [{"atom": "Eu108", "spin": 6.0}, {"atom": "O80", "spin": 0.82, "from_the_added_atom_angstrom": 2.4, "bonds": "Hf at 2.08, Eu at 2.38 Å"}], "other_minima": [{"uncorrected_energy_over_this_in_hse06_ev": -0.16, "unpaired_electrons": 7, "carriers": "some trapped elsewhere in the film"}], "unpaired_electrons_tried_in_either_method": [7], "starts": {"HSE06": 4, "r²SCAN": 13}, "largest_force_ev_per_angstrom": 0.013, "relaxed_positions_of_atoms_that_moved_over_0.15_angstrom": {"Hf2": [6.4, 8.28, 0.95], "Hf3": [4.97, 9.93, 4.19], "Hf9": [3.96, 7.02, 2.75], "Hf23": [2.9, 6.51, 5.95], "O36": [5.56, 10.03, 0.38], "O46": [2.17, 6.48, 3.87], "O60": [8.0, 8.36, 2.15], "O61": [4.16, 7.52, 7.26], "O75": [9.23, 9.44, 5.77], "O77": [4.63, 9.93, 8.32], "O78": [1.75, 8.24, 6.09], "O79": [0.81, 10.61, 4.84], "O80": [3.17, 10.62, 3.42], "O84": [5.21, 8.64, 2.54], "O91": [2.65, 8.28, 9.56], "O92": [3.93, 8.03, 4.54], "O101": [1.51, 6.37, 7.53], "O103": [1.98, 4.63, 5.62]}}, {"charge": "−1", "unpaired_electrons": 6, "carriers": "on or beside the defect", "lowest_of_the_charges_tried_at_fermi_levels": "above 1.04 eV and below 4.05 eV", "formation_energy_in_r2scan_ev": 4.96, "correction_included_in_hse06_ev": 0.07, "bonds_of_the_added_Eu": "O at 2.18, O at 2.25, O at 2.28, O at 2.31, O at 2.33, O at 2.36, O at 2.56 Å", "atoms_with_most_spin": [{"atom": "Eu108", "spin": 6.0}], "other_minima": [{"uncorrected_energy_over_this_in_hse06_ev": 0.07, "unpaired_electrons": 6}], "unpaired_electrons_tried_in_either_method": [6], "starts": {"HSE06": 3, "r²SCAN": 18}, "largest_force_ev_per_angstrom": 0.01, "relaxed_positions_of_atoms_that_moved_over_0.15_angstrom": {"Hf2": [6.34, 8.32, 0.97], "Hf3": [4.77, 9.98, 4.11], "Hf8": [9.6, 9.4, 1.35], "Hf9": [3.91, 7.03, 2.76], "Hf16": [0.78, 4.87, 8.62], "Hf17": [2.91, 3.14, 1.47], "Hf20": [5.12, 0.9, 1.1], "Hf21": [7.6, 10.69, 6.03], "Hf23": [2.9, 6.52, 6.01], "Hf25": [1.23, 0.47, 6.73], "Hf32": [1.54, -0.2, 1.67], "Hf33": [10.6, 8.42, 6.88], "Hf34": [1.7, 1.63, 9.81], "O36": [5.52, 10.09, 0.38], "O39": [10.93, 1.32, 2.29], "O46": [2.12, 6.53, 3.98], "O47": [0.86, 9.99, 7.68], "O51": [3.37, 10.37, 5.98], "O54": [5.34, 0.17, 5.72], "O55": [2.06, 4.93, 1.97], "O56": [1.32, 2.95, 0.29], "O60": [7.92, 8.33, 2.2], "O66": [9.75, 9.21, 8.67], "O68": [9.9, 10.91, -0.04], "O69": [3.1, 1.04, 1.57], "O75": [9.16, 9.43, 5.85], "O77": [4.63, 9.93, 8.35], "O78": [1.73, 8.25, 6.18], "O79": [0.78, 10.61, 4.91], "O80": [3.05, 10.28, 3.04], "O84": [5.19, 8.62, 2.58], "O85": [0.91, 9.32, 1.77], "O90": [10.23, 7.87, 0.07], "O92": [3.89, 8.04, 4.56], "O93": [6.84, 9.23, 4.76], "O95": [0.92, -0.07, 10.69], "O97": [9.0, 12.64, 9.93], "O100": [-0.64, 8.46, 3.48], "O101": [1.51, 6.34, 7.57], "O102": [5.42, 0.32, 3.12], "O103": [1.99, 4.63, 5.67], "O105": [10.4, 5.82, 2.14]}}, {"charge": "−2", "unpaired_electrons": 7, "carriers": "on or beside the defect", "lowest_of_the_charges_tried_at_fermi_levels": "above 4.05 eV", "formation_energy_in_r2scan_ev": 7.88, "correction_included_in_hse06_ev": 0.28, "bonds_of_the_added_Eu": "O at 2.29, O at 2.36, O at 2.41, O at 2.43, O at 2.43, O at 2.48, O at 2.86 Å", "atoms_with_most_spin": [{"atom": "Eu108", "spin": 6.86}], "other_minima": [{"uncorrected_energy_over_this_in_hse06_ev": 0.05, "unpaired_electrons": 7}], "unpaired_electrons_tried_in_either_method": [7], "starts": {"HSE06": 2, "r²SCAN": 13}, "largest_force_ev_per_angstrom": 0.026, "relaxed_positions_of_atoms_that_moved_over_0.15_angstrom": {"Hf1": [8.24, 4.2, 10.41], "Hf2": [6.36, 8.31, 0.95], "Hf3": [4.73, 9.91, 4.14], "Hf7": [9.77, 0.64, 3.99], "Hf8": [9.48, 9.59, 1.22], "Hf9": [3.98, 7.06, 2.82], "Hf11": [1.14, 4.76, 3.79], "Hf16": [0.75, 4.85, 8.65], "Hf19": [9.02, 1.7, 1.18], "Hf20": [5.17, 0.93, 1.14], "Hf23": [2.94, 6.48, 6.02], "Hf26": [8.78, 7.51, 9.45], "Hf29": [6.8, 1.9, 3.56], "Hf32": [1.57, -0.29, 1.65], "Hf34": [1.71, 1.54, 9.79], "O36": [5.54, 10.09, 0.39], "O39": [10.89, 1.15, 2.28], "O42": [8.77, 11.31, 2.17], "O46": [2.31, 6.38, 3.98], "O49": [7.61, 5.4, 1.06], "O52": [2.49, 0.24, 8.38], "O54": [5.34, 0.11, 5.7], "O55": [1.72, 4.71, 1.84], "O56": [1.26, 2.63, 0.32], "O60": [8.0, 8.3, 2.14], "O62": [7.01, 1.96, 1.5], "O66": [9.84, 9.14, 8.68], "O68": [9.69, 11.11, -0.24], "O69": [3.13, 0.97, 1.56], "O75": [9.16, 9.43, 5.95], "O76": [4.99, 5.43, 3.29], "O77": [4.65, 9.91, 8.35], "O78": [1.79, 8.2, 6.2], "O79": [0.97, 10.62, 4.8], "O80": [3.09, 10.12, 2.93], "O83": [6.09, 0.47, 10.46], "O84": [5.29, 8.61, 2.6], "O85": [0.75, 9.3, 1.54], "O90": [10.08, 7.89, 0.06], "O92": [4.05, 7.97, 4.64], "O93": [6.88, 9.19, 4.78], "O95": [0.93, -0.21, 10.63], "O97": [8.89, 13.19, 10.04], "O100": [-0.89, 9.17, 3.57], "O101": [1.49, 6.29, 7.57], "O102": [5.51, 0.35, 3.09], "O103": [2.02, 4.58, 5.68], "O104": [9.26, 3.48, 12.14], "O105": [10.37, 6.17, 2.35], "O106": [7.9, 3.4, 8.41], "Eu108": [1.39, 8.61, 3.78]}}]}